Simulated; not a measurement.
{"formula": "Cu5Zn4Te3O18", "space_group": "C2/c", "property": "band gap", "method": {"name": "HSE06, without phonons or spin–orbit coupling, but for the values that name the coupling", "program": "dft", "known_error": "In our tests on nine magnetic oxides of copper, HSE06's gap was always wider than the measured one, by 1.4 eV on average."}, "notes": ["HSE06's band edges were sought on its k-mesh, at points where the ground state's bands lie at or near their edges, and where its own levels pointed to a narrower gap. So a place that symmetry doesn't fix is usually taken from those bands, and is only rough.", "Excitations within a partly filled d shell can absorb light far below this gap.", "That is with the moments along c, and is only an estimate, since a magnet's band edges may be other states in the two methods.", "Coordinates of k are in the reciprocal axes of the conventional cell.", "The remaining notes are on the crystal's structure and ground state.", "r²SCAN can choose the wrong magnetic order, or give one to a crystal that really has none."], "caution": "The crystal's structure or ground state is in some doubt; see the notes after the results.", "values": {"band_gap_eV": 2.78, "gap_type": "indirect", "valence_top_at": "near k = (0.01, 0.32, 0.49)", "conduction_bottom_at": "Γ", "least_direct_gap_eV": 2.83, "least_direct_gap_at": "Γ", "band_gap_with_spin_orbit_eV": 2.77, "sizes_of_the_largest_moments_within_atomic_spheres_μB": {"Cu": 0.78, "O": 0.11}}, "structure": {"cell": {"a": 14.851, "b": 8.805, "c": 10.348, "beta": 96.44}, "sites": [["Cu", "4e", 0, 0.1672, 0.25], ["Cu", "8f", 0.1511, 0.1664, 0.7642], ["Cu", "8f", 0.1641, 0.3054, 0.0518], ["Zn", "8f", 0.0188, 0.343, 0.5355], ["Zn", "8f", 0.2024, 0.1362, 0.419], ["Te", "4a", 0, 0, 0], ["Te", "8f", 0.1573, 0.4907, 0.2995], ["O", "8f", 0.0714, 0.1532, 0.4198], ["O", "8f", 0.0709, 0.1717, 0.9498], ["O", "8f", 0.0752, 0.011, 0.6625], ["O", "8f", 0.0739, 0.4942, 0.4268], ["O", "8f", 0.0976, 0.3298, 0.1989], ["O", "8f", 0.0984, 0.35, 0.6945], ["O", "8f", 0.2175, 0.3327, 0.8864], ["O", "8f", 0.2364, 0.3508, 0.4005], ["O", "8f", 0.2482, 0.4705, 0.1691]], "relaxed_in": "r²SCAN", "starting_structure": "a calculated one from the Materials Project"}, "ground_state": {"method": "r²SCAN", "program": "dft", "energy_above_hull_meV_per_atom": 31, "band_gap_eV": 0.79, "band_gap_with_spin_orbit_eV": 0.78, "magnetic_order": "antiferromagnetic", "kind_of_order_is_decided_in_this_method": false}, "notes_on_the_results": {"notes": ["The gap with spin–orbit coupling is HSE06's, less the 0.01 eV that the coupling takes from the gap in r²SCAN on this structure.", "The remaining notes are on the crystal's structure and ground state.", "The magnetic order is undecided, since the lowest states are too close to rank with confidence."]}, "run_times": {"this_property": ["HSE06 single point with band energies (60 atoms, 9 k-points, bands at 8 k-points, spin-polarised): 3.6 min on 32 vCPUs (AMD EPYC)."]}}